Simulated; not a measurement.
{"formula": "Ca3Si2As4", "space_group": "C2/c", "property": "lattice thermal conductivity", "of": {"temperature_K": 600}, "method": {"name": "the phonons' Boltzmann equation with three-phonon, four-phonon and isotope scattering, and wave-like tunnelling between branches, on forces from r²SCAN", "program": "The DFT code, phono3py 4.13 and FourPhonon 1.3, with our own scripts for the force constants", "known_error": "In our test of r²SCAN near 300 K on 44 crystals that are bonded in three dimensions, it lay typically 13% above single crystals' measured values and 50% above polycrystals', and one in ten was off by a factor of 2."}, "notes": ["The crystal is taken as perfectly ordered, and any mixing of its elements on one kind of site, as in a solid solution, would usually lower the conductivity, and greatly if their masses differ widely.", "The conductivity is a mean over directions, for the perfect lattice as it is at 0 K, whether or not that survives to this temperature.", "The force constants were fitted to the forces in 78 randomly displaced supercells, with Born charges found by perturbation theory with r²SCAN.", "The strongest bonds set the cubic forces' share, which says little of a loosely held atom.", "The carriers' medians are weighted by the heat that each mode carries, and that of the free path needn't be the product of the other two. These medians follow whichever modes still carry the heat, so more scattering can raise them.", "Branches are counted from the lowest at each wavevector.", "The phonons' mesh has 378 wavevectors, and a listed mode's share of the heat is that of all its equivalent wavevectors together. The modes nearest Γ also stand for the longer waves that the mesh misses, so their shares, and those of the lowest frequencies, depend on the mesh.", "Tunnelling between branches is in the conductivity, and is left out of the shares of the heat and of the medians.", "An element's sites are numbered in the order in which the structure lists them.", "Wavevectors q are in the reciprocal axes of the conventional cell. After ≡ comes the shortest equivalent one.", "The remaining notes are on the crystal's structure and ground state.", "The gap in r²SCAN is typically 20 to 30% too narrow, by our tests."], "structure": {"cell": {"a": 8.896, "b": 16.271, "c": 7.102, "beta": 122.57}, "sites": [["Ca", "4e", 0, 0.0595, 0.25], ["Ca", "4e", 0, 0.5639, 0.25], ["Ca", "4e", 0, 0.8166, 0.25], ["Si", "8f", 0.1549, 0.3223, 0.3453], ["As", "8f", 0.2471, 0.1953, 0.2697], ["As", "8f", 0.2495, 0.4379, 0.2496]], "relaxed_in": "r²SCAN", "starting_structure": "a calculated one from the Open Quantum Materials Database"}, "values": {"conductivity_W_per_m_K": 2.3, "conductivity_by_axis_W_per_m_K": {"a": 2.3, "b": 2.0, "c": 2.3}, "principal_conductivities_W_per_m_K": [2.0, 2.2, 2.6], "isotopically_pure_conductivity_W_per_m_K": 2.3, "conductivity_in_100_nm_grains_W_per_m_K": 1.7, "conductivity_by_axis_within_one_100_nm_grain_W_per_m_K": {"a": 1.9, "b": 1.5, "c": 1.7}, "frequency_below_which_heat_is_carried_in_100_nm_grains_cm-1": {"50%": 64, "90%": 130}, "percent_of_heat_by_the_lowest_three_branches_in_100_nm_grains": 61, "lattice_thermal_diffusivity_mm2_per_s": 1.3, "isochoric_heat_capacity_MJ_per_m3_K": 1.68, "heat_carriers": {"median_free_path_nm": 18, "median_speed_km_per_s": 2.6, "median_lifetime_ps": 6.1, "percent_of_heat_capacity_that_carries_half_the_heat": 1.1}, "frequency_below_which_heat_is_carried_cm-1": {"50%": 53, "90%": 121}, "percent_of_heat_by_frequency_cm-1": {"0 to 20": 12, "20 to 40": 23, "40 to 60": 22, "60 to 80": 16, "80 to 100": 10, "100 to 120": 7, "120 to 140": 5, "140 to 160": 2, "over 160": 4}, "percent_of_heat_by_branch": {"1": 33, "2": 18, "3": 19, "4": 4, "5": 2, "6": 2, "7 to 54": 21}, "modes_that_carry_the_most_heat": [{"branch": 1, "at": "q = (0, 1/3, 0)", "equivalent_wavevectors": 2, "frequency_cm-1": 19, "speed_km_per_s": 2.7, "lifetime_ps": 110, "percent_of_heat": 4.6}, {"branch": 1, "at": "q = (0, 0, 1/9)", "equivalent_wavevectors": 2, "frequency_cm-1": 17, "speed_km_per_s": 2.7, "lifetime_ps": 120, "percent_of_heat": 3.7}, {"branch": 2, "at": "q = (0, 0, 1/9)", "equivalent_wavevectors": 2, "frequency_cm-1": 17, "speed_km_per_s": 2.7, "lifetime_ps": 110, "percent_of_heat": 3.5}, {"branch": 3, "at": "q = (1/7, 0, 0)", "equivalent_wavevectors": 2, "frequency_cm-1": 33, "speed_km_per_s": 5.0, "lifetime_ps": 27, "percent_of_heat": 3.1}, {"branch": 3, "at": "q = (1/7, 0, −1/9)", "equivalent_wavevectors": 2, "frequency_cm-1": 30, "speed_km_per_s": 4.9, "lifetime_ps": 20, "percent_of_heat": 2.1}, {"branch": 1, "at": "q = (1/7, 1/3, 0)", "equivalent_wavevectors": 4, "frequency_cm-1": 27, "speed_km_per_s": 2.9, "lifetime_ps": 30, "percent_of_heat": 2.1}, {"branch": 3, "at": "q = (0, 1/3, 1/9)", "equivalent_wavevectors": 4, "frequency_cm-1": 45, "speed_km_per_s": 4.7, "lifetime_ps": 9.6, "percent_of_heat": 1.7}, {"branch": 1, "at": "q = (1/7, 1/3, −1/9)", "equivalent_wavevectors": 4, "frequency_cm-1": 25, "speed_km_per_s": 2.6, "lifetime_ps": 25, "percent_of_heat": 1.4}], "heat_capacity_weighted_anharmonic_linewidth_percent_of_frequency": 2.3, "cubic_forces_at_classical_thermal_displacements_percent_of_harmonic": 27, "four_phonon_percent_of_heat_carrying_phonons_scattering": 12, "tunnelling_percent_of_conductivity": 14}, "ground_state": {"method": "r²SCAN", "program": "dft", "energy_above_hull_meV_per_atom": 9, "magnetic_order": "none"}, "notes_on_the_results": {"notes": ["The direction of the lowest principal value lies along b.", "The conductivity would be 14% higher without four-phonon scattering, and unchanged in the relaxation-time approximation.", "Our own correction for the longest sound waves, which phono3py's mesh samples poorly, gives 11% of the conductivity.", "The grains' walls are taken to scatter every phonon. The conductivity in grains includes 0.31 W/(m K) of tunnelling, which was calculated again with the walls' scattering added to the modes' widths. The values by axis within one grain include tunnelling.", "Tunnelling isn't calculated again for the mean values without four-phonon scattering and with one isotope of each element, but is held at 0.31 W/(m K).", "By the fitted force constants, the lowest optical mode at Γ is 73 cm⁻¹, with 70% of its kinetic energy on As (38% on As1 and 32% on As2) and 23% on Ca; and the lowest mode of the waves that double the cell, at the zone-boundary point q = (1, 0, 0) ≡ (0, 1, 0), is 51 cm⁻¹, with 64% of its kinetic energy on As (49% on As1 and 15% on As2), 21% on Ca (14% on Ca3) and 14% on Si. A mode can be low because its atoms are heavy, so these shares needn't show which atom is held most loosely.", "A separate calculation of its harmonic spectrum, by frozen waves, found no imaginary mode at its own wavevectors.", "The remaining notes are on the crystal's structure and ground state.", "The crystal lies 9 meV per atom above another structure of this formula, a measured one (COD 1528464) in space group P2_1/c."]}, "run_times": {"this_property": ["Drawing of randomly displaced supercells: 2 s on 4 vCPUs (AMD EPYC).", "r²SCAN single point, 82 runs: from 8 s (54 atoms, 4 k-points) to 54 s (90 atoms, 12 k-points) on 16 vCPUs (AMD EPYC), summing to 28 min.", "r²SCAN DFPT permittivity and Born charges with their ground state (18 atoms, 63 k-points, further k-points of its own for the field's response): 94 s on 16 vCPUs (AMD EPYC).", "phono3py and FourPhonon, phonon Boltzmann transport with three-phonon scattering and randomly sampled four-phonon processes, after a fit of force constants to given forces (18 atoms, 378 three-phonon q-points): 6.1 min on 16 vCPUs (AMD EPYC).", "Together these used 9.5 vCPU-hours."]}}